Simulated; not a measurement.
{"formula": "Fe2Ge3", "space_group": "Pcca", "property": "orbital make-up of the electronic states", "method": {"name": "r²SCAN, with Löwdin's projections of the states", "program": "our DFT code", "known_error": "In our tests on 61 crystals, our DFT code and VASP agreed within 0.05 eV on a centre and 1 point on a share nine times in ten, but another choice of orbitals often changes a share by 10 to 60% of itself, and typically moves a centre by 0.1 eV, or by 0.3 for an early metal's d and 0.7 for a metal's p."}, "notes": ["Our DFT code projects the states on free atoms' orbitals, made orthogonal by Löwdin's method, and our own script averages over energy, so counts and shares are approximate.", "A shell's centre is the mean energy of the middle 80% of its filled states, over all its element's atoms, and its marks are the means around their 10% and 90% points. Its count includes its share of the bonds, so a formally empty shell has one too.", "Energies are from the valence-band top, and states are counted down to −12 eV, or −17 for Ge 4s and Ge 4p. A shell may have gaps between its marks, so its centre is a mean and needn't be a level. Weight in a distant band can pull a mark far out, and the centre too.", "The shares of the highest filled and the lowest empty state are means over any states that are degenerate with them. Those within 0.3 eV can differ, since a flatter band nearby can outweigh that state.", "The rest of the states lies in shells that aren't named, such as most elements' outer s, or in no orbital, as between the atoms. Most metals' empty p shells aren't projected on, so their neighbours' counts and shares take in part of that weight.", "The remaining notes are on the crystal's structure and ground state.", "r²SCAN puts the magnetic metals Cr, Fe and Co too low in energy beside many of their compounds, so one that has been made can seem unstable, most of all where that element is among its competing phases.", "In an intermetallic compound, boride, carbide or silicide of a transition metal, the gap in r²SCAN can be too wide as well as too narrow.", "r²SCAN can choose the wrong magnetic order, or give one to a crystal that really has none."], "structure": {"cell": {"a": 5.563, "b": 5.574, "c": 9.03}, "sites": [["Fe", "4d", 0.25, 0, 0.0634], ["Fe", "4e", 0.25, 0.5, 0.1882], ["Ge", "4c", 0, 0.1533, 0.25], ["Ge", "8f", 0.0847, 0.3037, 0.9188]], "relaxed_in": "r²SCAN", "starting_structure": "a guess, made by putting other elements into another crystal's structure, and relaxing or resizing it with learned potentials"}, "values": {"filled_shells": {"Fe 3d": {"electrons_per_atom": 7.0, "centre_eV": -2.12, "lower_mark_eV": -4.2, "upper_mark_eV": -0.6}, "Ge 4s": {"electrons_per_atom": 1.5, "centre_eV": -8.58, "lower_mark_eV": -11.7, "upper_mark_eV": -3.4}, "Ge 4p": {"electrons_per_atom": 2.7, "centre_eV": -3.89, "lower_mark_eV": -9.2, "upper_mark_eV": -1.2}}, "shares_within_0.3_eV_of_the_valence_band_top_percent": {"Fe 3d": 80, "Ge 4p": 13, "Ge 4s": 2, "the rest": 4}, "shares_within_0.3_eV_of_the_conduction_band_bottom_percent": {"Fe 3d": 72, "Ge 4p": 17, "Ge 4s": 8, "the rest": 3}, "shares_of_the_highest_filled_state_percent": {"Fe 3d": 85, "Ge 4p": 12, "the rest": 3}, "shares_of_the_lowest_empty_state_percent": {"Fe 3d": 73, "Ge 4p": 16, "Ge 4s": 7, "the rest": 3}}, "ground_state": {"method": "r²SCAN", "program": "our DFT code", "energy_above_hull_meV_per_atom": 144, "magnetic_order": "antiferromagnetic"}, "run_times": {"this_property": ["Our DFT code, r²SCAN single point with density of states (20 atoms, 144 k-points, 600-point k-mesh for the density of states, spin-polarised): 4.8 min on 16 vCPUs (AMD EPYC)."]}}